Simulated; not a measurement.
{"formula": "AuZn3Ga", "space_group": "P2_1", "property": "Mössbauer parameters", "of": {"nucleus": "197Au"}, "method": {"name": "r²SCAN", "program": "dft", "known_error": "Those of linear gold(I) were 11 to 38% too small, and those of square-planar gold(III) up to 1.9 mm/s off, most of all where the measured one is near zero."}, "notes": ["Spin–orbit coupling is left out, which can move the gradients at and beside Au. In our tests it moved some heavy elements' by next to nothing, and Bi's in Bi₂Se₃ by over half.", "The line was fitted to shifts from −1.47 to +2.45 mm/s, so one outside that range may be further off."], "values": {"sites": {"Au": {"isomer_shift_mm_per_s": null, "quadrupole_splitting_mm_per_s": 1.27, "Vzz_1e21_V_per_m2": 11.2, "asymmetry": 0.69, "Vzz_axis": "at 69° to its shortest bond (to Ga)"}}}, "structure": {"cell": {"a": 4.301, "b": 4.889, "c": 7.756, "beta": 100.47}, "sites": [["Au", "2a", 0.1098, 0, 0.268], ["Zn", "2a", 0.0493, 0.4999, 0.1006], ["Zn", "2a", 0.3164, 0.2911, 0.5532], ["Zn", "2a", 0.4586, 0.305, 0.912], ["Ga", "2a", 0.3647, 0.8204, 0.7052]], "relaxed_in": "r²SCAN", "starting_structure": "a calculated one from the Alexandria database"}, "ground_state": {"method": "r²SCAN", "program": "dft", "energy_above_hull_meV_per_atom": 92, "magnetic_order": "none"}, "notes_on_the_results": {"notes": ["The parameters are for atoms at rest. Velocities are for the γ ray of 77.3 keV. The splitting has the sign of eQVzz, for the ground level's tabulated quadrupole moment Q of +547 mb (Stone, IAEA, INDC(NDS)-0833, 2021).", "At Au the isomer shift comes out as +3.03 mm/s.", "By Löwdin's projections in the DFT code, Au's d orbitals hold 9.70 electrons, and dxy + dx²−y² − (dxz + dyz)/2 − dz² is −0.04, with z along the axis of Vzz. These counts move charge from anions to cations, so they compare only between sites with like neighbours, and to about 0.03 electron. A positive imbalance makes Vzz more positive, but uneven p orbitals, which aren't counted, often outweigh it.", "The isomer shift is against a source in Pt, from the density at the nucleus by a straight line that is fitted to the measured shifts of 12 sites. It misses those by nearly a fifth of their range, so the shift isn't given as a value."]}, "run_times": {"this_property": ["r²SCAN single point with electric field gradients (10 atoms, 2,520 k-points): 39 s on 16 vCPUs (Intel Xeon).", "r²SCAN single point with electric field gradients on a coarser k-mesh as a check (10 atoms, 1,232 k-points): 2.4 min on 4 vCPUs (Intel Xeon).", "r²SCAN single point (10 atoms, 540 k-points): 30 s on 16 vCPUs (AMD EPYC).", "Together these used 28 vCPU-minutes."]}}